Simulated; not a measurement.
{"formula": "CrSi4O10", "space_group": "P-1", "property": "Bader charges", "method": {"name": "r²SCAN+U (U = 1 eV on Cr), with Bader's analysis of the density", "program": "our DFT code", "known_error": "In our tests on over 100 crystals, our DFT code's and VASP's mean charges of an element differed by 0.01 e in the median, and by about 0.3 e at most, in perchlorates, where our DFT code's match a calculation with all the electrons."}, "notes": ["Sites are numbered by element in the order of the structure's list, and are given only where an element's atoms differ by 0.05 e or more.", "A Bader charge is not an oxidation state: in a salt it's usually smaller, and in an alloy it also counts how the atoms share the space.", "Our own script averages the atoms' charges, and gives any maximum of the density on a bond between two like atoms of a non-metal or metalloid to those atoms.", "The remaining notes are on the crystal's structure and ground state.", "In our tests on oxides, the gap in r²SCAN with a U missed measured ones by 0.5 eV on average, and was about as often too wide as too narrow.", "r²SCAN+U can choose the wrong magnetic order, or give one to a crystal that really has none."], "caution": "The crystal's structure or ground state is in some doubt; see the notes after the results.", "values": {"mean_charges_e": {"Cr": 2.12, "Si": 3.35, "O": -1.55}, "charges_of_unlike_sites_e": {"O1": -1.67, "O2": -1.41, "O3": -1.67, "O4": -1.33, "O5": -1.68, "O6": -1.67, "O7": -1.68, "O8": -1.33, "O9": -1.68, "O10": -1.41}, "mean_basin_volumes_Å3": {"Cr": 7.8, "Si": 2.7, "O": 17.4}}, "structure": {"cell": {"a": 7.128, "b": 8.086, "c": 9.506, "alpha": 109, "beta": 102.49, "gamma": 108.19}, "sites": [["Cr", "2i", 0.2195, 0.1769, 0.0865], ["Si", "2i", 0.0985, 0.8992, 0.2626], ["Si", "2i", 0.2709, 0.6012, 0.2513], ["Si", "2i", 0.3318, 0.1193, 0.7721], ["Si", "2i", 0.4737, 0.7993, 0.611], ["O", "2i", 0.1039, 0.1103, 0.6862], ["O", "2i", 0.0684, 0.9657, 0.1141], ["O", "2i", 0.1059, 0.6919, 0.2055], ["O", "2i", 0.1519, 0.3742, 0.1316], ["O", "2i", 0.3456, 0.9206, 0.6803], ["O", "2i", 0.3235, 0.6351, 0.4352], ["O", "2i", 0.3189, 0.0551, 0.4036], ["O", "2i", 0.3591, 0.1516, 0.9559], ["O", "2i", 0.5157, 0.3003, 0.7782], ["O", "2i", 0.5549, 0.7129, 0.7291]], "relaxed_in": "r²SCAN+U (U = 1 eV on Cr)", "starting_structure": "a calculated one from the Materials Project"}, "ground_state": {"method": "r²SCAN+U", "program": "our DFT code", "energy_above_hull_meV_per_atom": 95, "magnetic_order": "ferromagnetic", "kind_of_order_is_decided_in_this_method": false}, "notes_on_the_results": {"notes": ["The basins leave out 16% of the cell, where the density is under 0.001 electrons per bohr³.", "The remaining notes are on the crystal's structure and ground state.", "The crystal's relaxation moved far from the starting structure.", "The magnetic order is undecided, since the lowest states are too close to rank with confidence."]}, "run_times": {"this_property": ["Our DFT code, r²SCAN+U single point with Bader charges (30 atoms, 100 k-points, spin-polarised): 1.7 min on 16 vCPUs (Intel Xeon)."]}}